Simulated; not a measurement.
{"formula": "BiIrS", "space_group": "Pca2_1", "property": "relaxed structure and formation energy", "method": {"name": "r²SCAN", "program": "dft", "known_error": "On compounds other than oxides and halides in our tests, it missed measured formation enthalpies by 0.06 eV per atom and volumes by 1.6% on average. Its competing phases and elements may have used any of our builds. Put on one zero, their energies agreed within 0.13 meV per atom in nine of ten, but about one magnetic run in fifty ended in another state."}, "notes": ["A learned potential took the relaxation's first steps, and DFT finished it. No distortion of lower symmetry was looked for, except any that an order of spins or orbitals brings, so the crystal may be unstable against one.", "The values with spin–orbit coupling rest on a further run, with no atom moved. All the others leave it out. In our tests on four compounds of Pb, formation energies lay 0.12 eV per atom below measured enthalpies on average without the coupling, and 0.03 below with it.", "The hull is built from a list of measured and predicted phases of these elements, in the same method. Most of those were relaxed by a learned potential and then loosely by DFT, which in a few left the potential's cell as it was.", "In our tests the cohesive energies of 22 transition metals missed by 0.4 eV per atom on average, and a compound carries its elements' errors in proportion.", "Without spin–orbit coupling, which lowers free atoms of Tl, Pb, Bi and Po, the cohesive energy is too high.", "The formation energy is relative to rhombohedral Bi, fcc Ir and orthorhombic S₈."], "caution": "Some of these results are doubtful; see the notes after them.", "values": {"formation_energy_eV_per_atom": -0.326, "energy_above_hull_meV_per_atom": 18, "cohesive_energy_eV_per_atom": 4.45, "band_gap_eV": 0.83, "gap_is_direct": false, "least_direct_gap_eV": 1.21, "density_g_per_cm3": 12.12, "volume_Å3_per_atom": 19.79, "magnetic_order": "none", "formation_energy_with_spin_orbit_eV_per_atom": -0.28, "band_gap_with_spin_orbit_eV": 0.77, "least_direct_gap_with_spin_orbit_eV": 1.12, "dimensions_of_bonding": 3, "is_polar": true, "nearest_neighbours_Å": {"Ir–S": 2.42, "Bi–S": 2.62}, "neighbours": {"Bi": "1 S at 2.62 Å and 3 Ir (1 at 2.68, 1 at 2.70 and 1 at 2.73 Å) [1 more S at 3.40 Å]", "Ir": "3 S (1 at 2.42, 1 at 2.45 and 1 at 2.48 Å) and 3 Bi (1 at 2.68, 1 at 2.70 and 1 at 2.73 Å)", "S": "3 Ir (1 at 2.42, 1 at 2.45 and 1 at 2.48 Å) and 1 Bi at 2.62 Å"}, "shortest_distances_of_other_pairs_Å": {"Bi–Bi": 3.47}, "lowest_mixture_of_other_formulas": [{"formula": "BiIr4S8", "space_group": "C2/m", "share_of_atoms": 0.542, "formation_energy_eV_per_atom": -0.532, "structure_is_by_analogy": true}, {"formula": "IrBi2", "space_group": "P2_1/c", "share_of_atoms": 0.438, "formation_energy_eV_per_atom": -0.058, "structure_is_from": "the Materials Project"}, {"formula": "Ir", "share_of_atoms": 0.021}], "energy_above_that_mixture_meV_per_atom": -12}, "measured": ["Measured on IrBiS (pyrite type, P213): density 12.41 g/cm³ (298 K, ordered, X-ray density)."], "structure": {"cell": {"a": 6.198, "b": 6.178, "c": 6.202}, "sites": [["Bi", "4a", 0.1243, 0.1339, 0], ["Ir", "4a", 0.0189, 0.7222, 0.1188], ["S", "4a", 0.1194, 0.6218, 0.7451]], "relaxed_in": "r²SCAN", "before_relaxation": {"source": "a calculated one from the Alexandria database", "space_group": "Pca2_1", "cell": {"a": 6.236, "b": 6.217, "c": 6.238}, "sites": [["Bi", "4a", 0.1247, 0.1338, 0], ["Ir", "4a", 0.0208, 0.7202, 0.1186], ["S", "4a", 0.1199, 0.6211, 0.7466]]}}, "notes_on_the_results": {"notes": ["Through its 3 S, Ir shares corners with 6 Ir (Ir–S–Ir 116 to 118°). That count leaves out Bi.", "The crystal lies 18 meV per atom above another structure of this formula, one from the Materials Project in space group P2_13. That structure has a formation energy of −0.344 eV per atom and 19.7 Å³ per atom, and is listed with 12 atoms in its primitive cell. On its own mesh of k-points, that structure's gap is 1.0 eV in r²SCAN. The Materials Project or the COD lists a sample in that space group.", "The relaxed crystal is itself among the listed phases, one built by analogy with a form of IrSbS.", "No moments survive from a start with parallel spins.", "The band gap is indirect, from a point near k = (0.36, 0.34, 0) to Γ. The least direct gap lies at a point near k = (0.17, 0, 0). Here k is in the reciprocal axes of the conventional cell.", "Spin–orbit coupling narrows the gap in r²SCAN little, if at all. In our tests on such compounds of Pb, Bi or Po, that gap was typically 20 to 30% narrower than HSE06's, which may itself be too wide."]}, "run_times": {"relaxation_and_ground_state": ["The learned potential PET-MAD, first guess at the structure, which DFT may not use (12 atoms): 15 s on 4 vCPUs (AMD EPYC).", "r²SCAN single point, 4 runs (12 atoms): from 13 s (36 k-points, spin-polarised) to 33 s (6×6×6 k-mesh) on 4 vCPUs (AMD EPYC), summing to 80 s.", "r²SCAN relaxation (12 atoms, 96 k-points, 7 steps): 15 s on 16 vCPUs (AMD EPYC).", "r²SCAN single point with band energies (12 atoms, 96 k-points, bands at 92 k-points): 13 s on 16 vCPUs (AMD EPYC).", "r²SCAN single point with band energies (12 atoms, 96 k-points, bands at 40 k-points): 27 s on 4 vCPUs (AMD EPYC).", "r²SCAN+SOC single point with band energies (12 atoms, 54 k-points, bands at 15 k-points): 20 s on 16 vCPUs (AMD EPYC).", "Together these used 21 vCPU-minutes."]}}